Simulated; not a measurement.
{"formula": "BaAgSb", "space_group": "P-6m2", "property": "refractive index and optical absorption", "method": {"name": "r²SCAN+rVV10 by independent particles, moved to HSE06's gap, without excitons, local fields, phonons or spin–orbit coupling", "program": "dft", "known_error": "In our tests on 54 crystals with direct gaps over 1.2 eV, it missed the refractive index measured below the gap by 3% on average, while Abbe numbers were about a quarter too high, and absorption near the edge was often only half the measured."}, "notes": ["If p, d or f levels of Sb form a band edge, spin–orbit coupling mixes them, which can brighten a weak or forbidden transition, though not one that parity forbids, and can shrink the spread between polarisations.", "The onsets share the error of HSE06's gap. In our tests on 80 compounds of Cu or Ag, HSE06 missed the measured gap by 0.35 eV on average, and was usually too narrow.", "The remaining notes are on the crystal's structure and ground state.", "With spin–orbit coupling a gap in r²SCAN+rVV10 is usually too narrow, so it needn't be nearer the real one than the gap without."], "caution": "Some of these results are doubtful; see the notes after them.", "values": {"refractive_index_at_long_wavelengths": 3.41, "electronic_permittivity": 11.6, "refractive_index_at_589_nm": 5.15, "refractive_index_at_589_nm_by_polarisation": {"across c": 5.58, "along c": 4.2}, "birefringence_at_long_wavelengths": 0.624, "birefringence_at_589_nm": 1.382, "abbe_number": null, "onset_of_direct_absorption_at_1_per_μm_eV": 1.25, "onset_above_band_gap_eV": 0.72, "onset_of_direct_absorption_at_10_per_μm_eV": 1.91, "direct_absorption_at_589_nm_per_μm": 19, "efficiency_of_an_ideal_solar_cell_0.5_μm_thick_by_direct_absorption_percent": 9.6}, "structure": {"cell": {"a": 4.827, "c": 13.933}, "sites": [["Ba", "1a", 0, 0, 0], ["Ba", "2g", 0, 0, 0.3345], ["Ag", "1d", "1/3", "2/3", 0.5], ["Ag", "2i", "2/3", "1/3", 0.167], ["Sb", "1f", "2/3", "1/3", 0.5], ["Sb", "2h", "1/3", "2/3", 0.1696]], "relaxed_in": "r²SCAN+rVV10", "starting_structure": "a calculated one from the Alexandria database"}, "ground_state": {"method": "r²SCAN+rVV10", "program": "dft", "energy_above_hull_meV_per_atom": 11, "magnetic_order": "none"}, "notes_on_the_results": {"notes": ["Every transition is moved up by 0.34 eV, which makes the least direct gap 0.92 eV, as in HSE06. The band gap in HSE06 is 0.52 eV, and without phonons nothing is absorbed between the two.", "The transition across r²SCAN+rVV10's least direct gap, at A, is forbidden or nearly so: its Kane energy 2|p|²/m is under 0.01 eV. The first transition at that point whose mean Kane energy is 1 eV or more lies 0.32 eV higher.", "Direct absorption that is under 1 per μm, but can still matter in a thick piece, begins at the least direct gap of 0.92 eV.", "Some polarisation reaches 1 per μm at 1.09 eV, and at 1.84 eV all of them do, a spread of 0.75 eV. By axis, it is first reached at 1.09 eV across c and 1.84 eV along c. In between, the strongest absorption falls back to 1.0 per μm, at 1.18 eV.", "Up to 8 eV, the mean ε₂, smoothed by 0.1 eV, has peaks of 23 at 2.4 eV and 10 at 4.3 eV.", "Light of 589 nm lies above the direct gap, so the index there is the real part of a complex one, which we haven't tested and which can change fast with the wavelength. The mean index doesn't rise from 656 nm to 486, where it is 4.44 and 3.55, so it has no Abbe number.", "Sunlight (AM1.5G) offers 66.0 mA/cm² above the band gap of 0.52 eV, of which a film 500 nm thick on a mirror, with no reflection at its front, absorbs 41.5 by direct transitions. With only the radiative loss of a perfect absorber with that gap, a film's efficiency would be 9.6%. With so indirect a gap a real film also absorbs with a phonon's help, as silicon does, and could be far more efficient.", "Spin–orbit coupling, which is left out, narrows the least direct gap by 0.17 eV, and may move the onsets by as much. A solar cell's efficiency could be far from this one.", "The remaining notes are on the crystal's structure and ground state.", "The crystal lies 11 meV per atom above another structure of this formula, one from the Materials Project in space group P6_3/mmc.", "In r²SCAN+rVV10, a gap as narrow as this crystal's is often half the real one, or less."]}, "run_times": {"this_property": ["HSE06 single point (9 atoms, 72 k-points): 24 s on 16 vCPUs (AMD EPYC).", "HSE06 single point with band energies (9 atoms, 72 k-points, bands at 3 k-points): 62 s on 16 vCPUs (AMD EPYC).", "r²SCAN+rVV10 single point with independent-particle optics (9 atoms, 192 k-points, 131 bands, k·p interpolation between the k-points): 72 s on 4 vCPUs (AMD EPYC).", "r²SCAN+rVV10 single point with independent-particle optics (9 atoms, 192 k-points, 1 k-point for the optics, 30 empty bands): 37 s on 4 vCPUs (AMD EPYC).", "Together these used 30 vCPU-minutes."]}}